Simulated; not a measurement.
{"subject": "A step of wet etching: the Sn–O bond of Sn(OH)₃–OSn(OH)₃, attacked in water by water, with 6 further water molecules", "context": "The cluster is a free molecule that stands for one site of SnO₂, with no lattice to hold it. A metal starts with at most four neighbours here, fewer than it has in many solids, and so may react far more easily than its film. Its levels include its uptake of water, which is taken to be fast, so they aren't like for like with a nonmetal's. It can take up only the case's own few waters, which it shares with any second metal, so it may still have too few. The etchant is met in rinses and every aqueous bath. Clusters and etchants are crossed systematically, so this needn't be a workable etch, and one step's rate isn't a film's etch rate.", "cluster_smiles": "[OH][Sn]([OH])([OH])[O:2][Sn:1]([OH])([OH])[OH]", "etchant_smiles": "[OH2:3]", "numbered_atoms": "1 is the centre, 2 leaves it, and 3 or an atom like it attacks. Protons on N, O, S and halogens are free to move, so the names are of the starting forms.", "total_charge": 0, "method": {"search": "A learned potential (OrbMol-v2), with a correction for the solvent that we fitted to DFT, searched at random for the complexes, intermediates and saddles, with protons passing directly or by way of the other molecules. It kept only paths on which the named etchant breaks the named bond, though a water may bind the centre too, and which leave the cluster's other bonds whole. So an attack by another of the molecules, on another bond or on a capping group may be faster. It also left out structures with a further bridge to a metal, which can be much lower. Most of that search ran on a quicker network that we taught to copy the potential, which then refined the lowest. A second search tried more of the waters on each metal, and other ways of sharing them and their protons, at the minima and saddles of the likelier paths, and a third did so again at those that then seemed to decide the barrier. DFT converged those that seemed clearly lower, and ωB97M-V chose among them. B3LYP-D4 binds each of a metal's ligands about 10 kJ/mol more weakly than ωB97M-V. That, and its liking for H₃O⁺, were then allowed for in choosing those forms, the paths and the side wells. All structures are closed shells, so no path by way of radicals, or of the solid's own electrons and holes, was searched.", "structures_and_vibrations": "B3LYP-D4 in PySCF, in a C-PCM continuum of water with SMD's radii (but at least 2 Å for metals), then converged the lowest candidates, followed each saddle downhill to both its ends by relaxations in short steps, and gave the vibrations, by differences of its forces. Its basis is def2-SVP on H to F, and def2-TZVP on heavier atoms without the main groups' f functions, with diffuse functions on N, chalcogens and halogens. Every structure, vibration and energy here is from DFT or beyond. ", "energies": "Final energies are single points by PySCF, in the def2-TZVPD basis with density fitting, in SMD's continuum of water at 25 °C, with SMD18's radii for Br and I and at least 2 Å for each metal. Elements past Kr have def2's scalar-relativistic core potentials, and there is no other relativity, no spin–orbit coupling and no counterpoise correction. The second continuum is C-PCM, with 1.2 times the van der Waals radii (1.32 Å for H, and at least 2.4 Å for metals) and no surface tensions. The values in a vacuum are on the same structures. There most ions with two or more negative charges don't bind their last electrons, which only the basis holds in. CCSD(T) is a composite estimate of its basis limit in a vacuum, with ωB97M-V's solvation energy added: Hartree–Fock in quadruple zeta, MP2's correlation extrapolated from triple and quadruple zeta (both by PySCF), and Psi4's DLPNO-CCSD(T) less its local MP2 in triple zeta, with its normal cut-offs, but for a tight one on pairs and looser ones on triples. The bases are jun-cc-pV(n+d)Z for H, B to F and Al to Cl, cc-pwCVnZ for the d block, and aug-cc-pwCVnZ less its highest diffuse shell for the heavier p block, with core potentials from Cu on. The d block's outer cores and the heavier p block's d shells are correlated, and other cores are frozen. On 14 small reactions of ours, the local approximation was 0.014 eV (0.6% of their mean size) from canonical CCSD(T) on average, and at most 0.04 eV (3%), and bound every complex a little too weakly.", "charges_and_bond_orders": "Charges, Wiberg's bond orders (both in intrinsic atomic orbitals) and frontier levels are ωB97M-V's in SMD. Atoms are numbered by their lines in that point's own structure, and angles are in degrees.", "free_energies": "A free energy adds to each method's energy the zero-point and thermal terms of a rigid rotor and harmonic oscillator, with Grimme's free-rotor entropy for soft modes, at 1 mol/L. Each state is the lowest arrangement that was found for it, with no symmetry number or entropy of conformers, so values are for one bond. Changes of conformer and of hydrogen bonds, the moves of protons away from an intermediate's centre or within the reactants' and products' complexes, and a metal's uptake of water are all taken to be fast.", "barriers_and_rates": "The barrier is the largest rise in free energy along the path, from the separate reactants, their complex, or any intermediate that is reached before that rise's top. B3LYP-D4, with estimated thermal terms, judges which minima off the path are so reached. But where such a minimum seemed deep enough to raise the barrier, and its way in lay within about 30 kJ/mol of that top, ωB97M-V at 25 °C settles it for all methods. Every method's barrier is along the path that is lowest by ωB97M-V, which needn't be its own lowest. Rates are Eyring's, with no tunnelling or recrossing. The continuum is that of pure water at 25 °C at every temperature, which is a rough stand-in for a hot or concentrated bath, and its own entropy is counted in the energy. Bringing molecules together costs a gas's entropy here, so a barrier from the separate reactants probably grows too fast with temperature, by roughly 15 kJ/mol in 100 K, and these rates give no reliable activation energy."}, "known_errors": "These calculations missed their check against measurements, in every method. On 31 measured rates of molecules in water, ωB97M-V's barriers are 13 kJ/mol (17%) off on average, which is over a hundredfold in rate. It orders 49 of 53 clearly different pairs of molecules' rates rightly, but its differences are about as far off as the measured ones are large. Against 19 etch rates of Si, Ge and their compounds, each taken as one site's barrier, it's 27 kJ/mol (30%) off, and orders only 16 of 21 clear pairs rightly, so it doesn't predict selectivities. Its 22 activation energies are 30 kJ/mol (51%) too low on average. No molecule tested an oxidation, fluoride's attack on Si, or any bond of Si or Ge but Si–O, and nothing tested HfO₂, ZrO₂, a low-k film or any III–V compound but AlN. For metals, ωB97M-V's barriers are 15 kJ/mol (29%) too low on average for eight exchanges on dissolved Al and Ga. Against nine etch rates of metals' oxides they are 44 (54%) too low, and order only 8 of 14 clear pairs rightly. In our own tests, three new searches in place of the one, with an earlier and less thorough way of following them up, moved 102 barriers by 4 kJ/mol (6%) on average, 13 of them by over 10, and by at most 26. Converging and vibrating the structures again in a triple-zeta basis on every atom moved 21 smaller cases' barriers by 1.2 kJ/mol (1.4%) on average, and by at most 4. The forces leave out the grid's response. Adding it, on a finer grid, moved 34 structures' free energies by 0.3 kJ/mol on average (0.4% of a typical barrier), and by at most 3.", "separate_reactants": {"about": "The zero of every level is the cluster alone at 1 mol/L, and the etchant together with its waters at 7.9 mol/L, which is pure water's 55.3 shared among such clusters, each in the continuum. Its metal has taken up no more water there, so the other levels include any that it then binds.", "cluster": {"centre": "Sn6", "centre's_charge": 2.04, "centre's_neighbours": [{"atoms": "Sn6–O5", "group": "O(Sn), which leaves", "length_ang": 1.967, "bond_order": 0.71, "charge": -1.03, "hydrogen_bonds_accepted": 0}, {"atoms": "Sn6–O7", "group": "OH", "length_ang": 1.975, "bond_order": 0.72, "charge": -0.91, "hydrogen_bonds_accepted": 0, "angle_from_the_leaving_atom": 105}, {"atoms": "Sn6–O8", "group": "OH", "length_ang": 1.995, "bond_order": 0.66, "charge": -0.9, "hydrogen_bonds_accepted": 1, "angle_from_the_leaving_atom": 103}, {"atoms": "Sn6–O9", "group": "OH", "length_ang": 1.979, "bond_order": 0.71, "charge": -0.91, "hydrogen_bonds_accepted": 0, "angle_from_the_leaving_atom": 114}], "highest_filled_eV": -11.376, "lowest_empty_eV": -0.592}, "etchant_with_its_waters": {"molecules": "7 H₂O", "highest_filled_eV": -11.264}}, "mechanism": "hydrolysis, in which the metal's uptake of water isn't counted as a step of its own", "lowest_path_found": [{"point": "the reactants' complex", "molecules": "Sn₂H₁₄O₁₁ + 3 H₂O", "free_energy_at_25_C_kJ_per_mol": {"ωB97M-V": -119.7, "PBE0-D3(BJ)": -101.7, "r²SCAN-D4": -136.8, "LC-ωPBE-D3(BJ)": -116.8, "ωB97M-V in C-PCM": -130.1}, "energy_without_thermal_terms_by_ωB97M-V_kJ_per_mol": -198.1, "centre": "Sn6", "centre's_charge": 1.96, "centre's_neighbours": [{"atoms": "Sn6–O5", "group": "OH(Sn), which leaves", "length_ang": 2.106, "bond_order": 0.44, "charge": -0.86, "hydrogen_bonds_accepted": 0}, {"atoms": "Sn6–O7", "group": "OH", "length_ang": 2.047, "bond_order": 0.55, "charge": -0.91, "hydrogen_bonds_accepted": 1, "angle_from_the_leaving_atom": 90}, {"atoms": "Sn6–O8", "group": "OH", "length_ang": 2.028, "bond_order": 0.6, "charge": -0.96, "hydrogen_bonds_accepted": 0, "angle_from_the_leaving_atom": 92}, {"atoms": "Sn6–O9", "group": "OH₂", "length_ang": 2.166, "bond_order": 0.36, "charge": -0.74, "hydrogen_bonds_accepted": 0, "angle_from_the_leaving_atom": 87}, {"atoms": "Sn6–O10", "group": "OH₂", "length_ang": 2.217, "bond_order": 0.33, "charge": -0.74, "hydrogen_bonds_accepted": 0, "angle_from_the_leaving_atom": 83}, {"atoms": "Sn6–O12", "group": "OH", "length_ang": 2.025, "bond_order": 0.61, "charge": -0.96, "hydrogen_bonds_accepted": 0, "angle_from_the_leaving_atom": 169}], "imaginary_modes_counted_as_real_per_cm": ["114i"]}, {"point": "saddle 1", "what": "Between the two ends of its descents, Sn6–O5 breaks.", "unstable_mode_per_cm": "99i", "that_mode_mostly_changes": ["O5–Sn6"], "free_energy_at_25_C_kJ_per_mol": {"ωB97M-V": -62.8, "PBE0-D3(BJ)": -50.4, "r²SCAN-D4": -79.8, "LC-ωPBE-D3(BJ)": -59.3, "ωB97M-V in C-PCM": -74.6}, "energy_without_thermal_terms_by_ωB97M-V_kJ_per_mol": -147.6, "centre": "Sn6", "centre's_charge": 1.97, "centre's_neighbours": [{"atoms": "Sn6–O5", "group": "OH(Sn), which leaves", "length_ang": 3.111, "bond_order": 0.05, "charge": -0.89, "hydrogen_bonds_accepted": 1}, {"atoms": "Sn6–O7", "group": "OH₂", "length_ang": 2.181, "bond_order": 0.37, "charge": -0.74, "hydrogen_bonds_accepted": 0, "angle_from_the_leaving_atom": 81}, {"atoms": "Sn6–O8", "group": "OH", "length_ang": 2.014, "bond_order": 0.63, "charge": -0.92, "hydrogen_bonds_accepted": 1, "angle_from_the_leaving_atom": 63}, {"atoms": "Sn6–O9", "group": "OH", "length_ang": 2.038, "bond_order": 0.59, "charge": -0.92, "hydrogen_bonds_accepted": 1, "angle_from_the_leaving_atom": 91}, {"atoms": "Sn6–O10", "group": "OH", "length_ang": 2.001, "bond_order": 0.66, "charge": -0.94, "hydrogen_bonds_accepted": 0, "angle_from_the_leaving_atom": 170}, {"atoms": "Sn6–O14", "group": "OH", "length_ang": 2.02, "bond_order": 0.59, "charge": -0.87, "hydrogen_bonds_accepted": 1, "angle_from_the_leaving_atom": 77}]}, {"point": "the products' complex", "molecules": "SnH₉O₆⁺ + SnH₇O₆⁻ + 2 H₂O", "free_energy_at_25_C_kJ_per_mol": {"ωB97M-V": -95.2, "PBE0-D3(BJ)": -78.3, "r²SCAN-D4": -113.1, "LC-ωPBE-D3(BJ)": -95.2, "ωB97M-V in C-PCM": -98.8}, "energy_without_thermal_terms_by_ωB97M-V_kJ_per_mol": -160.9, "centre": "Sn6", "centre's_charge": 1.95, "centre's_neighbours": [{"atoms": "Sn6–O5", "group": "OH₂(Sn), which leaves", "length_ang": 3.887, "bond_order": 0, "charge": -0.74, "hydrogen_bonds_accepted": 0}, {"atoms": "Sn6–O7", "group": "OH", "length_ang": 2.058, "bond_order": 0.54, "charge": -0.91, "hydrogen_bonds_accepted": 1}, {"atoms": "Sn6–O8", "group": "OH₂", "length_ang": 2.324, "bond_order": 0.25, "charge": -0.71, "hydrogen_bonds_accepted": 0}, {"atoms": "Sn6–O9", "group": "OH", "length_ang": 2.06, "bond_order": 0.52, "charge": -0.89, "hydrogen_bonds_accepted": 1}, {"atoms": "Sn6–O10", "group": "OH", "length_ang": 2.065, "bond_order": 0.51, "charge": -0.87, "hydrogen_bonds_accepted": 1}, {"atoms": "Sn6–O12", "group": "OH", "length_ang": 2.069, "bond_order": 0.5, "charge": -0.87, "hydrogen_bonds_accepted": 1}, {"atoms": "Sn6–O14", "group": "OH", "length_ang": 2.035, "bond_order": 0.6, "charge": -0.96, "hydrogen_bonds_accepted": 0}]}], "barrier": {"at_25_C_kJ_per_mol": {"ωB97M-V": 56.9, "PBE0-D3(BJ)": 51.3, "r²SCAN-D4": 57.0, "LC-ωPBE-D3(BJ)": 57.5, "ωB97M-V in C-PCM": 55.5}, "range_over_the_methods_kJ_per_mol": 6.2, "that_range_as_percent_of_ωB97M-V's_barrier": 11, "by_ωB97M-V_it_runs": "from the reactants' complex to saddle 1", "its_parts_by_ωB97M-V_kJ_per_mol": {"energy_in_a_vacuum": 51.1, "the_continuum": -0.6, "zero_point_energy": 2.8, "thermal_enthalpy": -2.6, "minus_T_times_entropy": 6.1}, "the_same_rise_by_the_structures'_B3LYP-D4_kJ_per_mol": 55.1}, "rates": [{"celsius": 25, "barrier_by_ωB97M-V_kJ_per_mol": 56.9, "log10_of_the_rate_per_second_in_pure_water": {"ωB97M-V": 2.8, "PBE0-D3(BJ)": 3.8, "r²SCAN-D4": 2.8, "LC-ωPBE-D3(BJ)": 2.7, "ωB97M-V in C-PCM": 3.1}}, {"celsius": 80, "barrier_by_ωB97M-V_kJ_per_mol": 58.1, "log10_of_the_rate_per_second_in_pure_water": {"ωB97M-V": 4.3, "PBE0-D3(BJ)": 5.1, "r²SCAN-D4": 4.3, "LC-ωPBE-D3(BJ)": 4.2, "ωB97M-V in C-PCM": 4.5}}, {"celsius": 160, "barrier_by_ωB97M-V_kJ_per_mol": 60.1, "log10_of_the_rate_per_second_in_pure_water": {"ωB97M-V": 5.7, "PBE0-D3(BJ)": 6.4, "r²SCAN-D4": 5.7, "LC-ωPBE-D3(BJ)": 5.6, "ωB97M-V in C-PCM": 5.9}}], "net_reaction": {"about": "That bond's reaction with the neutral reagent, between separate molecules in the continuum with no explicit water, each at 1 mol/L but for water, which is pure. Against eight measured equilibria, ωB97M-V's net reactions are 28 kJ/mol (109%) too favourable for the four in which HF replaces a borate's OH, and 6 (47%) off on average for the rest.", "smiles": "O + [OH][Sn]([OH])([OH])[O][Sn]([OH])([OH])[OH] >> [OH][Sn]([OH])([OH])[OH] + [OH][Sn]([OH])([OH])[OH]", "free_energy_at_25_C_kJ_per_mol": {"ωB97M-V": -12.3, "PBE0-D3(BJ)": -11.3, "r²SCAN-D4": -11.2, "LC-ωPBE-D3(BJ)": -11.4, "CCSD(T)": -8.0, "ωB97M-V in C-PCM": -9.2}, "energy_without_thermal_terms_by_ωB97M-V_kJ_per_mol": 21.3}, "starts_in_the_search": 11124, "doubts": ["Some of these results are doubtful; see the notes after them."], "series": ["M(OH)₃–OM(OH)₃, in which what changes is the element M", "Sn(OH)₃ bound to a metal through O, in which what changes is the group that leaves", "Sn(OH)₃–OSn(OH)₃ with each etchant"], "structures_ang": {"the separate cluster": ["O -0.421 2.334 -2.634", "Sn 0.180 0.632 -1.827", "O -1.184 -0.805 -1.900", "O 1.748 0.266 -2.974", "O 0.705 0.895 0.064", "Sn 0.072 -0.106 1.635", "O -0.636 1.274 2.857", "O -1.339 -1.302 0.886", "O 1.493 -1.067 2.622", "H -1.204 2.687 -2.177", "H -1.347 -1.128 -0.982", "H 2.152 -0.593 -2.761", "H -0.697 0.946 3.771", "H -1.331 -2.187 1.290", "H 1.810 -1.846 2.132"], "the reactants' complex": ["O 1.461 -1.523 1.979", "Sn 0.394 -1.794 0.242", "O 0.185 -3.779 0.612", "O -0.848 -1.977 -1.403", "O 0.420 0.318 -0.033", "Sn 0.452 1.625 -1.683", "O -1.387 2.356 -1.159", "O 1.674 2.931 -0.728", "O -0.681 0.114 -2.743", "O 2.155 0.349 -2.306", "O -0.341 -0.711 3.737", "O 0.570 2.575 -3.468", "O -1.488 -1.400 1.375", "O -0.474 1.632 2.195", "O -2.678 0.848 0.602", "O 2.048 -1.818 -0.994", "H 2.116 -0.817 1.864", "H 0.736 -4.038 1.367", "H -1.762 -2.187 -1.158", "H -1.305 3.237 -0.762", "H 1.873 2.621 0.169", "H -0.312 -0.097 -3.616", "H 0.142 0.802 0.792", "H 2.172 -0.558 -1.802", "H 0.458 -1.062 3.250", "H -0.339 -1.109 4.621", "H 1.409 3.054 -3.547", "H -2.250 1.402 -0.115", "H -1.973 -0.586 1.044", "H -1.283 -1.217 2.328", "H -0.409 0.949 2.896", "H 3.014 0.776 -2.151", "H -0.794 -0.792 -2.218", "H -3.637 0.938 0.497", "H -1.394 1.548 1.876", "H 2.074 -2.608 -1.556"], "saddle 1": ["O 2.179 -2.613 -0.694", "Sn 1.504 -0.724 -0.276", "O 1.171 -0.238 -2.256", "O 3.378 0.017 -0.070", "O 0.594 0.960 0.396", "Sn -1.824 2.106 -1.190", "O -0.659 1.337 -2.866", "O -0.248 3.328 -0.912", "O -2.804 2.508 0.551", "O -3.126 2.984 -2.432", "O -1.074 -1.520 2.423", "O -0.533 -1.599 -0.234", "O -1.213 1.144 2.378", "O -2.291 0.149 -1.006", "O 2.930 -3.578 1.697", "O 1.545 -1.286 1.886", "H -1.303 -0.552 2.512", "H 0.109 0.655 -2.614", "H 4.019 -0.541 -0.536", "H -0.239 2.042 -3.385", "H -0.381 3.865 -0.113", "H -2.794 3.457 0.755", "H 0.846 1.779 -0.067", "H -2.878 2.848 -3.361", "H -1.549 -2.002 3.115", "H 1.469 -3.158 -1.067", "H -0.843 -1.767 0.691", "H -1.196 -0.920 -0.593", "H -0.479 1.104 1.710", "H -1.917 1.616 1.877", "H -2.964 0.043 -0.314", "H 1.212 -1.010 -2.841", "H 3.887 -3.490 1.824", "H 2.769 -3.372 0.737", "H 2.066 -2.127 2.012", "H 0.638 -1.445 2.262"], "the products' complex": ["O 1.677 -0.003 0.793", "Sn 1.215 -1.718 1.969", "O 0.605 -3.314 3.065", "O 1.571 -0.536 3.576", "O -0.864 -1.044 1.893", "Sn -1.223 0.338 -1.722", "O -0.970 2.310 -2.256", "O -0.847 -0.255 -3.937", "O 0.826 0.171 -1.603", "O -1.203 -1.696 -1.369", "O 0.054 3.798 -0.277", "O -1.562 0.739 0.279", "O 1.079 2.356 1.771", "O -3.172 0.208 -2.295", "O 3.090 -2.360 1.524", "O 0.554 -2.662 0.124", "H 1.429 0.884 1.206", "H 0.234 -4.004 2.494", "H 1.480 -1.044 4.397", "H -1.798 2.697 -2.579", "H 0.057 -0.075 -4.247", "H 1.260 0.951 -1.983", "H -1.197 -0.785 2.768", "H 1.299 -2.889 -0.457", "H -0.316 3.259 -1.031", "H 0.715 4.382 -0.678", "H -1.180 1.590 0.545", "H 1.332 0.029 -0.177", "H 0.384 2.315 2.445", "H 0.697 2.894 1.027", "H -1.129 -0.278 1.222", "H -2.084 -2.039 -1.155", "H 3.236 -3.238 1.910", "H -3.615 1.065 -2.193", "H -1.437 0.190 -4.569", "H -0.195 -2.235 -0.482"]}, "notes_on_the_results": {"doubts": ["For the reactants' complex: a further imaginary mode of 114i cm⁻¹ remained, though it was pushed along that mode and relaxed again."]}, "run_times": ["search by a learned potential (OrbMol-v2) plus a model of solvation (36 atoms): 1,125 s on 32 vCPUs (AMD EPYC).", "convergence of saddles, with the descents to their ends, by B3LYP-D4 in C-PCM water, in PySCF, 4 runs (36 atoms): 696 to 1,652 s each on 16 vCPUs (AMD EPYC, Intel Xeon).", "relaxation of the lowest candidates by B3LYP-D4 in C-PCM water, in PySCF, 5 runs (36 atoms): 512 to 1,223 s each on 16 vCPUs (AMD EPYC, Intel Xeon).", "search by a learned potential (OrbMol-v2) plus a model of solvation, 5 runs (15 to 36 atoms): 139 to 1,189 s each on 16 vCPUs (AMD EPYC, Intel Xeon).", "vibrations by B3LYP-D4 in C-PCM water, in PySCF, 6 runs (36 atoms): 1,220 to 1,886 s each on 32 vCPUs (AMD EPYC, Intel Xeon).", "def2-TZVPD single points in PySCF, in four functionals in SMD water, and in ωB97M-V also in C-PCM and a vacuum, 4 runs (36 atoms): 1,700 to 2,254 s each on 8 vCPUs (AMD EPYC, Intel Xeon).", "relaxation of the lowest candidates by B3LYP-D4 in C-PCM water, in PySCF (15 atoms): 288 s on 8 vCPUs (AMD EPYC).", "vibrations by B3LYP-D4 in C-PCM water, in PySCF, 2 runs (15 to 21 atoms): 243 to 254 s each on 16 vCPUs (AMD EPYC).", "relaxation of the lowest candidates by B3LYP-D4 in C-PCM water, in PySCF, 3 runs (3 to 21 atoms): 17 to 242 s each on 4 vCPUs (AMD EPYC).", "search by a learned potential (OrbMol-v2) plus a model of solvation, 2 runs (3 to 9 atoms): 10 to 143 s each on 4 vCPUs (AMD EPYC).", "vibrations by B3LYP-D4 in C-PCM water, in PySCF, 2 runs (3 to 9 atoms): 7 to 149 s each on 4 vCPUs (AMD EPYC, Intel Xeon).", "def2-TZVPD single points in PySCF, in four functionals in SMD water, and in ωB97M-V also in C-PCM and a vacuum, 4 runs (3 to 21 atoms): 18 to 378 s each on 4 vCPUs (AMD EPYC)."]}